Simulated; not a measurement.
{"formula": "W2RhPt", "space_group": "Cmmm", "property": "relaxed structure and formation energy", "method": {"name": "r²SCAN", "program": "our DFT code", "known_error": "On alloys and other crystals with few anions or none in our tests, it missed measured formation enthalpies by 0.05 eV per atom and volumes by 1.5% on average. Its competing phases and elements may have used any of our builds. Put on one zero, their energies agreed within 0.13 meV per atom in nine of ten, but about one magnetic run in fifty ended in another state."}, "notes": ["A learned potential took the relaxation's first steps, and DFT finished it. No distortion of lower symmetry was looked for, except any that an order of spins or orbitals brings, so the crystal may be unstable against one.", "The values with spin–orbit coupling rest on a further run, with no atom moved. All the others leave it out. In our tests on six compounds, our DFT code and VASP differed by 0.01 eV per atom on average in the coupling's effect on the formation energy.", "The hull is built from a list of measured and predicted phases of these elements, in the same method. Most of those were relaxed by a learned potential and then loosely by DFT, which in a few left the potential's cell as it was.", "In our tests the cohesive energies of 22 transition metals missed by 0.4 eV per atom on average, and a compound carries its elements' errors in proportion.", "The states at the Fermi level are averaged over about 0.1 eV.", "The formation energy is relative to bcc W, fcc Rh and fcc Pt."], "structure": {"cell": {"a": 5.438, "b": 8.083, "c": 2.72}, "sites": [["W", "4e", 0.25, 0.25, 0], ["Rh", "2c", 0.5, 0, 0.5], ["Pt", "2d", 0, 0, 0.5]], "relaxed_in": "r²SCAN", "before_relaxation": {"source": "a calculated one from the Alexandria database", "space_group": "Cmmm", "cell": {"a": 5.496, "b": 8.097, "c": 2.747}, "sites": [["W", "4e", 0.25, 0.25, 0], ["Rh", "2c", 0.5, 0, 0.5], ["Pt", "2d", 0, 0, 0.5]]}}, "values": {"formation_energy_eV_per_atom": -0.174, "energy_above_hull_meV_per_atom": 56, "cohesive_energy_eV_per_atom": 6.94, "band_gap_eV": 0.0, "states_at_fermi_level_per_eV_per_atom": 0.59, "unenhanced_sommerfeld_coefficient_mJ_per_K2_per_mol_of_atoms": 1.39, "density_g_per_cm3": 18.49, "volume_Å3_per_atom": 14.94, "magnetic_order": "none", "formation_energy_with_spin_orbit_eV_per_atom": -0.162, "band_gap_with_spin_orbit_eV": 0.0, "states_at_fermi_level_with_spin_orbit_per_eV_per_atom": 0.59, "dimensions_of_bonding": 3, "is_polar": false, "nearest_neighbours_Å": {"Rh–Pt": 2.72, "W–W": 2.72}, "neighbours": {"W": "4 W at 2.72 Å, 4 Rh at 2.79 Å and 4 Pt at 2.79 Å [cuboctahedron]", "Rh": "2 Pt at 2.72 Å, 2 Rh at 2.72 Å and 8 W at 2.79 Å [cuboctahedron]", "Pt": "2 Rh at 2.72 Å, 2 Pt at 2.72 Å and 8 W at 2.79 Å [cuboctahedron]"}, "lowest_mixture_of_other_formulas": [{"formula": "WPt2", "space_group": "Immm", "share_of_atoms": 0.375, "formation_energy_eV_per_atom": -0.348, "structure_is_from": "the Materials Project"}, {"formula": "WRh2", "space_group": "Pnma", "share_of_atoms": 0.375, "formation_energy_eV_per_atom": -0.264, "structure_is_from": "Alexandria"}, {"formula": "W", "share_of_atoms": 0.25}], "energy_above_that_mixture_meV_per_atom": 56}, "notes_on_the_results": {"notes": ["Another structure of this formula, one from Alexandria in space group Pmm2, lies 42 meV per atom below the crystal. That structure has a formation energy of −0.215 eV per atom and 14.9 Å³ per atom, and is listed with 4 atoms in its primitive cell. On its own mesh of k-points, that structure's gap is zero in r²SCAN.", "No lower state came from starting with parallel or opposed spins."]}, "run_times": {"relaxation_and_ground_state": ["The learned potential PET-MAD, first guess at the structure, which DFT may not use (4 atoms): 10 s on 4 vCPUs (AMD EPYC).", "Our DFT code, r²SCAN single point, 17 runs: from 5 s (4 atoms, 540 k-points, light settings) to 24 s (8 atoms, 270 k-points, spin-polarised, light settings) on 4 vCPUs (Intel Xeon), summing to 3.8 min.", "Our DFT code, r²SCAN relaxation (4 atoms, 600 k-points, 5 steps): 27 s on 4 vCPUs (Intel Xeon).", "Our DFT code, r²SCAN relaxation (4 atoms, 3,456 k-points, 5 steps): 11 s on 16 vCPUs (Intel Xeon).", "Our DFT code, r²SCAN single point with band energies (4 atoms, 686 k-points, bands at 555 k-points): 19 s on 4 vCPUs (Intel Xeon).", "Our DFT code, r²SCAN single point with density of states (4 atoms, 2,662 k-points): 30 s on 4 vCPUs (Intel Xeon).", "Our DFT code, r²SCAN+SOC single point with density of states (4 atoms, 2,662 k-points): 31 s on 16 vCPUs (Intel Xeon).", "Together these used 32 vCPU-minutes."]}}